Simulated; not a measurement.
{"formula": "SrGa2Sb2O7", "space_group": "R32", "property": "electronic permittivity and Born charges", "method": {"name": "HSE06 perturbation theory, with the ions held, on the structure from r²SCAN", "program": "dft", "known_error": "In our tests of HSE06 on 19 crystals without moments, the electronic permittivity was typically 2% from the measured one, and at worst 35% too low."}, "notes": ["The indices and the reflectance, at normal incidence, hold well below the gap and above the vibrations, and the polarisability is by Clausius and Mossotti's relation. A single permittivity is a mean over directions, and the single index and the reflectance follow from the mean electronic permittivity. The principal indices are listed lowest first, and the birefringence is their spread.", "Tensors have x along a and y in the plane of a and b, and a Born tensor is that of the atom at its site's listed position, with a row for each direction of the field. An element's sites are numbered in the structure's order.", "The structure's stability wasn't tested in HSE06.", "The values leave out spin–orbit coupling.", "The remaining notes are on the crystal's structure and ground state.", "The gap in r²SCAN is typically 20 to 30% too narrow, by our tests."], "structure": {"cell": {"a": 5.422, "c": 23.914}, "sites": [["Sr", "3a", 0, 0, 0], ["Ga", "6c", 0, 0, 0.4249], ["Sb", "6c", 0, 0, 0.2232], ["O", "3b", 0, 0, 0.5], ["O", "18f", 0.0102, 0.6267, 0.9343]], "relaxed_in": "r²SCAN", "starting_structure": "a calculated one, made by putting other elements into a structure from the Materials Project or the Crystallography Open Database and relaxing it with the learned potential PET-OMat"}, "values": {"electronic_permittivity": 3.29, "refractive_index": 1.81, "principal_refractive_indices": [1.718, 1.86, 1.86], "birefringence": 0.141, "reflectance_below_the_gap": 0.084, "electronic_polarisability_Å3_per_formula_unit": 21.0, "electronic_permittivity_tensor": [[3.46, 0, 0], [0, 3.46, 0], [0, 0, 2.95]], "born_charges_e": [{"site": "Sr", "mean": 2.69, "tensor": [[2.46, 0, 0], [0, 2.46, 0], [0, 0, 3.14]]}, {"site": "Ga", "mean": 2.78, "tensor": [[3.0, -0.37, 0], [0.37, 3.0, 0], [0, 0, 2.33]]}, {"site": "Sb", "mean": 2.65, "tensor": [[2.97, -0.19, 0], [0.19, 2.97, 0], [0, 0, 2.01]]}, {"site": "O1", "mean": -2.04, "tensor": [[-1.8, 0, 0], [0, -1.8, 0], [0, 0, -2.52]]}, {"site": "O2", "mean": -1.92, "tensor": [[-2.64, -0.5, 0.79], [-0.43, -1.57, -0.07], [0.32, -0.28, -1.55]]}]}, "ground_state": {"method": "r²SCAN", "program": "dft", "energy_above_hull_meV_per_atom": 32, "magnetic_order": "none"}, "run_times": {"this_property": ["HSE06 single point (12 atoms, 16 k-points): 11 s on 16 vCPUs (Intel Xeon).", "HSE06 DFPT permittivity and Born charges with their ground state (12 atoms, 16 k-points, further k-points of its own for the field's response): 28 s on 16 vCPUs (AMD EPYC).", "Together these used 10 vCPU-minutes."]}}